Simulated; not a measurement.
{"formula": "LaSe2F", "space_group": "P-1", "property": "infrared spectrum", "method": {"name": "r²SCAN, from the harmonic vibrations at Γ and the Born charges", "program": "dft", "known_error": "In our tests of r²SCAN on 200 measured infrared and Raman lines of 41 crystals, half of the frequencies were within 1.6% and nine in ten within 7%, soft ones worst, but no intensity was compared with a measurement."}, "notes": ["By symmetry, the optical modes are 12Ag, seen in Raman spectra alone; and 9Au, seen in infrared spectra alone.", "Only a few kinds of bond are examined in naming a mode's motion, so it may also stretch others.", "The lines are at their harmonic, transverse frequencies. Stability away from Γ wasn't calculated. Intensities are areas, averaged over directions and for a mole of the formula as it's written. A relative one has the largest as 100, and is null where symmetry forbids the line. Only the main shares of the kinetic energy are given.", "The remaining notes are on the crystal's structure and ground state.", "The gap in r²SCAN is typically 20 to 30% too narrow, by our tests."], "values": {"infrared_active_lines": 9, "strongest_line_cm-1": 317, "its_intensity_km_per_mol": 292, "total_intensity_km_per_mol": 1016, "highest_polar_longitudinal_frequency_cm-1": 357, "lines": [{"frequency_cm-1": 49, "symmetry": "Ag", "relative_intensity": null, "raman_active": true, "kinetic_energy": "La 67%, Se 27%"}, {"frequency_cm-1": 57, "symmetry": "Au", "relative_intensity": 1, "raman_active": false, "kinetic_energy": "Se 87%"}, {"frequency_cm-1": 72, "symmetry": "Au", "relative_intensity": 2, "raman_active": false, "kinetic_energy": "Se 82%"}, {"frequency_cm-1": 76, "symmetry": "Ag", "relative_intensity": null, "raman_active": true, "kinetic_energy": "Se 50%, La 49%"}, {"frequency_cm-1": 79, "symmetry": "Au", "relative_intensity": 1, "raman_active": false, "kinetic_energy": "Se 92%"}, {"frequency_cm-1": 103, "symmetry": "Ag", "relative_intensity": null, "raman_active": true, "kinetic_energy": "Se 98%"}, {"frequency_cm-1": 109, "symmetry": "Au", "relative_intensity": 28, "raman_active": false, "kinetic_energy": "Se 57%, La 40%"}, {"frequency_cm-1": 124, "symmetry": "Ag", "relative_intensity": null, "raman_active": true, "kinetic_energy": "Se 92%"}, {"frequency_cm-1": 128, "symmetry": "Ag", "relative_intensity": null, "raman_active": true, "kinetic_energy": "Se 50%, La 49%"}, {"frequency_cm-1": 134, "symmetry": "Au", "relative_intensity": 56, "raman_active": false, "kinetic_energy": "Se 66%, La 34%"}, {"frequency_cm-1": 144, "symmetry": "Au", "relative_intensity": 61, "raman_active": false, "kinetic_energy": "Se 48%, La 47%"}, {"frequency_cm-1": 153, "symmetry": "Ag", "relative_intensity": null, "raman_active": true, "kinetic_energy": "Se 40%, La 40%, F 21%"}, {"frequency_cm-1": 187, "symmetry": "Ag", "relative_intensity": null, "raman_active": true, "kinetic_energy": "La 81%, Se 19%"}, {"frequency_cm-1": 229, "symmetry": "Au", "relative_intensity": 36, "raman_active": false, "kinetic_energy": "F 86%", "motion": "stretches La–F"}, {"frequency_cm-1": 232, "symmetry": "Ag", "relative_intensity": null, "raman_active": true, "kinetic_energy": "F 63%, Se 33%"}, {"frequency_cm-1": 238, "symmetry": "Au", "relative_intensity": 63, "raman_active": false, "kinetic_energy": "F 88%", "motion": "stretches La–F"}, {"frequency_cm-1": 239, "symmetry": "Ag", "relative_intensity": null, "raman_active": true, "kinetic_energy": "Se 91%", "motion": "stretches Se–Se"}, {"frequency_cm-1": 265, "symmetry": "Ag", "relative_intensity": null, "raman_active": true, "kinetic_energy": "Se 99%", "motion": "stretches Se–Se"}, {"frequency_cm-1": 311, "symmetry": "Ag", "relative_intensity": null, "raman_active": true, "kinetic_energy": "F 98%", "motion": "stretches La–F"}, {"frequency_cm-1": 317, "symmetry": "Au", "relative_intensity": 100, "raman_active": false, "kinetic_energy": "F 91%", "motion": "stretches La–F"}, {"frequency_cm-1": 349, "symmetry": "Ag", "relative_intensity": null, "raman_active": true, "kinetic_energy": "F 99%", "motion": "stretches La–F"}]}, "structure": {"cell": {"a": 4.219, "b": 5.843, "c": 8.449, "alpha": 94.98, "beta": 97.52, "gamma": 110.47}, "sites": [["La", "2i", 0.2049, 0.0214, 0.2928], ["Se", "2i", 0.0732, 0.5409, 0.6457], ["Se", "2i", 0.4815, 0.1938, 0.9745], ["F", "2i", 0.315, 0.085, 0.5815]], "relaxed_in": "r²SCAN", "starting_structure": "a calculated one from the Alexandria database"}, "ground_state": {"method": "r²SCAN", "program": "dft", "energy_above_hull_meV_per_atom": 67, "magnetic_order": "none"}, "notes_on_the_results": {"notes": ["The Born charges, as means over directions and each element's atoms, are 4.17 for La, −1.21 for Se and −1.75 for F. A line's dipole needn't follow from the mean Born charges, since their principal values run from −2.10 to −0.23 for Se and from −2.27 to −1.15 for F."]}, "run_times": {"this_property": ["r²SCAN DFPT Γ-point phonons, permittivity and Born charges with their ground state (8 atoms, 140 k-points, further k-points of its own for the field's response): 1.9 min on 16 vCPUs (Intel Xeon)."]}}